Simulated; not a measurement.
{"formula": "Fe4CoRh", "space_group": "C2/m", "property": "Bader charges", "method": {"name": "r²SCAN, with Bader's analysis of the density", "program": "our DFT code", "known_error": "In our tests on over 100 crystals, our DFT code's and VASP's mean charges of an element differed by 0.01 e in the median, and by about 0.3 e at most, in perchlorates, where our DFT code's match a calculation with all the electrons."}, "notes": ["Sites are numbered by element in the order of the structure's list, and are given only where an element's atoms differ by 0.05 e or more.", "A Bader charge is not an oxidation state: in a salt it's usually smaller, and in an alloy it also counts how the atoms share the space.", "Our own script averages the atoms' charges, and gives any maximum of the density on a bond between two like atoms of a non-metal or metalloid to those atoms.", "Electrons between the atoms, as in an electride, count as an atom's unless the density has a maximum there.", "The remaining notes are on the crystal's structure and ground state.", "r²SCAN puts the magnetic metals Cr, Fe and Co too low in energy beside many of their compounds, so one that has been made can seem unstable, most of all where that element is among its competing phases.", "r²SCAN can give a metal moments that are too large, or that the real one lacks, and can choose the wrong order."], "caution": "The crystal's structure or ground state is in some doubt; see the notes after the results.", "structure": {"cell": {"a": 9.27, "b": 2.886, "c": 5.766, "beta": 107.99}, "sites": [["Fe", "4i", 0.3317, 0, 0.6748], ["Fe", "4i", 0.3343, 0, 0.1585], ["Co", "2a", 0, 0, 0], ["Rh", "2c", 0, 0, 0.5]], "relaxed_in": "r²SCAN", "starting_structure": "a calculated one from the Alexandria database"}, "values": {"mean_charges_e": {"Fe": 0.24, "Co": -0.18, "Rh": -0.77}, "charges_of_unlike_sites_e": {"Fe1": 0.26, "Fe2": 0.21}, "mean_basin_volumes_Å3": {"Fe": 11.3, "Co": 12.1, "Rh": 16.2}}, "ground_state": {"method": "r²SCAN", "program": "our DFT code", "energy_above_hull_meV_per_atom": 18, "magnetic_order": "ferromagnetic"}, "notes_on_the_results": {"notes": ["The remaining notes are on the crystal's structure and ground state.", "The ground state leaves out spin–orbit coupling, which is strong on Rh, and can change or remove the moments, and with them the order and any gap."]}, "run_times": {"this_property": ["Our DFT code, r²SCAN single point with Bader charges (6 atoms, 1,152 k-points, spin-polarised): 41 s on 16 vCPUs (AMD EPYC)."]}}